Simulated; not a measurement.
{"formula": "Sc4Sn", "space_group": "Imma", "property": "a calculation that gave no result", "of": {"calculation": "magnetocrystalline anisotropy", "settings": {"functional": "r2SCAN", "self-consistent": false}}, "method": {"name": "magnetocrystalline anisotropy, for the crystal as relaxed in r²SCAN", "program": "dft"}, "notes": ["The remaining notes are on the crystal's structure and ground state.", "r²SCAN can give a metal moments that are too large, or that the real one lacks, and can choose the wrong order."], "structure": {"cell": {"a": 4.97, "b": 6.167, "c": 15.055}, "sites": [["Sc", "4a", 0, 0, 0], ["Sc", "4e", 0, 0.25, 0.3993], ["Sc", "8h", 0, 0.0032, 0.1986], ["Sn", "4e", 0, 0.25, 0.612]], "relaxed_in": "r²SCAN", "starting_structure": "a calculated one from the Alexandria database"}, "ground_state": {"method": "r²SCAN", "program": "dft", "energy_above_hull_meV_per_atom": 103, "magnetic_order": "ferromagnetic"}, "notes_on_the_results": {"notes": ["The anisotropy is not settled, since the spins' response to spin–orbit coupling could not be solved."]}, "run_times": {"this_calculation": ["r²SCAN single point with force-theorem magnetic anisotropy, stopped by an error (10 atoms, 243 k-points, spin-polarised): 71 s on 16 vCPUs (Intel Xeon)."]}}